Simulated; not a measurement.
{"formula": "MgAg3Sn2", "space_group": "Cmcm", "property": "Bader charges", "method": {"name": "r²SCAN, with Bader's analysis of the density", "program": "our DFT code", "known_error": "In our tests on over 100 crystals, our DFT code's and VASP's mean charges of an element differed by 0.01 e in the median, and by about 0.3 e at most, in perchlorates, where our DFT code's match a calculation with all the electrons."}, "notes": ["Sites are numbered by element in the order of the structure's list, and are given only where an element's atoms differ by 0.05 e or more.", "A Bader charge is not an oxidation state: in a salt it's usually smaller, and in an alloy it also counts how the atoms share the space.", "Our own script averages the atoms' charges, and gives any maximum of the density on a bond between two like atoms of a non-metal or metalloid to those atoms.", "Electrons between the atoms, as in an electride, count as an atom's unless the density has a maximum there.", "The values leave out spin–orbit coupling.", "The remaining notes are on the crystal's structure and ground state.", "r²SCAN puts grey tin, the reference for Sn, about 0.1 eV per atom too far below white tin, the metal (against the real difference in Mehl et al., arXiv:2010.07168). So a metal's formation energy can be about 0.1 eV too high for each Sn atom, as our fit to measured intermetallics also finds, with a wide scatter. That changes its energy above the hull only where elemental Sn is a competing phase."], "values": {"mean_charges_e": {"Mg": 1.52, "Ag": -0.54, "Sn": 0.04}, "charges_of_unlike_sites_e": {"Ag1": -0.66, "Ag2": -0.48}, "mean_basin_volumes_Å3": {"Mg": 7.2, "Ag": 23.2, "Sn": 25.4}}, "structure": {"cell": {"a": 10.259, "b": 8.819, "c": 5.639}, "sites": [["Mg", "4c", 0, 0.2798, 0.25], ["Ag", "4a", 0, 0, 0], ["Ag", "8e", 0.3449, 0, 0], ["Sn", "8g", 0.1662, 0.7876, 0.25]], "relaxed_in": "r²SCAN", "starting_structure": "a calculated one from the Alexandria database"}, "ground_state": {"method": "r²SCAN", "program": "our DFT code", "energy_above_hull_meV_per_atom": 118, "magnetic_order": "none"}, "run_times": {"this_property": ["Our DFT code, r²SCAN single point with Bader charges (12 atoms, 360 k-points): 22 s on 16 vCPUs (Intel Xeon)."]}}